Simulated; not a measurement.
{"formula": "Zn2GeO4", "space_group": "Fd-3m", "property": "effective masses", "method": {"name": "r²SCAN without spin–orbit coupling or phonons, as the bare bands' conductivity masses, averaged over each edge's carriers at 300 K", "program": "The DFT code and BoltzTraP2 26.3.1", "known_error": "In our tests against HSE06 with spin–orbit coupling, r²SCAN's mean masses were 8% off for the electrons of 12 semiconductors and 13% off for the holes of nine, which were mostly too light."}, "notes": ["The distance to the next band is the least at one k-point, among the states within 0.1 eV of the edge.", "The remaining notes are on the crystal's structure and ground state.", "The gap of an oxide of Zn, Cd, In or tetravalent Sn in r²SCAN is often half the real one."], "caution": "The crystal's structure or ground state is in some doubt; see the notes after the results.", "values": {"electron_mass_mₑ": 0.27, "electron_density_of_states_mass_mₑ": 0.26, "effective_density_of_conduction_states_at_300_K_per_cm3": 3.3e+18, "conduction_bottom_at": "Γ", "distance_to_the_next_conduction_band_eV": 1.88, "hole_mass_mₑ": 2.3, "hole_density_of_states_mass_mₑ": 5.1, "effective_density_of_valence_states_at_300_K_per_cm3": 2.9e+20, "valence_top_at": "Γ", "distance_to_the_next_valence_band_eV": 0.0}, "structure": {"origin_choice": 2, "cell": {"a": 8.329}, "sites": [["Zn", "16c", 0, 0, 0], ["Ge", "8b", 0.375, 0.375, 0.375], ["O", "32e", 0.2514, 0.2514, 0.2514]], "relaxed_in": "r²SCAN", "starting_structure": "a calculated one from the Open Quantum Materials Database"}, "ground_state": {"method": "r²SCAN", "program": "dft", "energy_above_hull_meV_per_atom": 44, "magnetic_order": "none"}, "notes_on_the_results": {"notes": ["Three bands meet at the valence top.", "The remaining notes are on the crystal's structure and ground state.", "The crystal lies 44 meV per atom above another structure of this formula, one from Alexandria in space group P4_122.", "Another structure of this formula, a measured one (COD 9014631) in space group R-3, lies 36 meV per atom below the crystal."]}, "run_times": {"this_property": ["r²SCAN single point with band energies, 3 runs (14 atoms, 4×4×4 k-mesh): from 7 s (bands at 20 k-points) to 15 s (bands at 108 k-points) on 4 vCPUs (AMD EPYC), summing to 30 s.", "r²SCAN single point with band energies, 3 runs (14 atoms, 4×4×4 k-mesh): from 9 s (bands at 320 k-points) to 14 s (bands at 192 k-points) on 16 vCPUs (AMD EPYC), summing to 36 s.", "BoltzTraP2, band interpolation and Boltzmann transport (14 atoms, 6 bands, 320 irreducible k-points): 11 s on 4 vCPUs (Intel Xeon).", "Together these used 12 vCPU-minutes."]}}